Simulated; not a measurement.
{"formula": "Yb2ScSbO6", "space_group": "P2_1/c", "property": "Bader charges", "method": {"name": "r²SCAN, with Bader's analysis of the density", "program": "our DFT code", "known_error": "In our tests on over 100 crystals, our DFT code's and VASP's mean charges of an element differed by 0.01 e in the median, and by about 0.3 e at most, in perchlorates, where our DFT code's match a calculation with all the electrons."}, "notes": ["A Bader charge is not an oxidation state: in a salt it's usually smaller, and in an alloy it also counts how the atoms share the space.", "Our own script averages the atoms' charges, and gives any maximum of the density on a bond between two like atoms of a non-metal or metalloid to those atoms.", "Electrons between the atoms, as in an electride, count as an atom's unless the density has a maximum there.", "The values leave out spin–orbit coupling.", "The remaining notes are on the crystal's structure and ground state.", "r²SCAN binds trivalent Yb too weakly, by about 0.6 eV for each Yb atom beyond its usual error, and divalent YbCl₂ by 0.4, in our tests against measurement."], "caution": "The crystal's structure or ground state is in some doubt; see the notes after the results.", "values": {"mean_charges_e": {"Yb": 1.72, "Sc": 2.04, "Sb": 2.87, "O": -1.39}, "mean_basin_volumes_Å3": {"Yb": 13.9, "Sc": 8.5, "Sb": 9.4, "O": 13.1}}, "structure": {"cell": {"a": 5.499, "b": 5.703, "c": 9.616, "beta": 124.7}, "sites": [["Yb", "4e", 0.2331, 0.0561, 0.75], ["Sc", "2a", 0, 0, 0], ["Sb", "2d", 0.5, 0, 0.5], ["O", "4e", 0.1494, 0.1958, 0.4443], ["O", "4e", 0.2493, 0.708, 0.4411], ["O", "4e", 0.3656, 0.039, 0.2566]], "relaxed_in": "r²SCAN", "starting_structure": "a guess, made by putting other elements into another crystal's structure, and relaxing or resizing it with learned potentials"}, "ground_state": {"method": "r²SCAN", "program": "our DFT code", "energy_above_hull_meV_per_atom": 168, "magnetic_order": "none"}, "notes_on_the_results": {"notes": ["The remaining notes are on the crystal's structure and ground state.", "r²SCAN puts ytterbium's filled 4f states too high, which often closes a gap. In that functional the crystal's electrons nearly fill whole bands, so the real one may well be a semiconductor.", "Spin–orbit coupling takes the ground state's density of states at the Fermi level from 0.44 to 0.94 per eV per atom. So large a change may come from a sharp peak, and is then unreliable."]}, "run_times": {"this_property": ["Our DFT code, r²SCAN single point with Bader charges (20 atoms, 350 k-points): 56 s on 16 vCPUs (Intel Xeon)."]}}